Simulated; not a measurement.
{"formula": "Cr2RhB2", "space_group": "Immm", "property": "electric field gradients and quadrupole couplings", "method": {"name": "r²SCAN", "program": "dft", "known_error": "In our tests on 74 crystals, none a known magnet or with a U, 83 quadrupole couplings lay typically 10% from the measured ones, but small ones can be far off, and in four salts with nearly degenerate d orbitals Fe's Mössbauer splittings were mostly 1.6 to 3 times too large."}, "notes": ["The gradients are for atoms at rest. Vzz is the tensor's principal value of largest size. A coupling is the size of eQVzz/h, for the isotope's tabulated quadrupole moment Q (Stone, IAEA, INDC(NDS)-0833, 2021).", "The gradients are those of the magnetic state, whose order, uneven filling of the orbitals or slight distortion can give a site a gradient or an asymmetry that the structure's symmetry forbids. Where it makes a site's atoms differ, the largest is given. An NQR line leaves out the hyperfine field of that order, which would split it.", "The remaining notes are on the crystal's structure and ground state.", "r²SCAN puts the magnetic metals Cr, Fe and Co too low in energy beside many of their compounds, so one that has been made can seem unstable, most of all where that element is among its competing phases.", "r²SCAN can give a metal moments that are too large, or that the real one lacks, and can choose the wrong order."], "caution": "Some of these results are doubtful; see the notes after them.", "structure": {"cell": {"a": 2.873, "b": 4.837, "c": 7.488}, "sites": [["Cr", "4i", 0, 0, 0.3046], ["Rh", "2b", 0, 0.5, 0.5], ["B", "4g", 0, 0.3277, 0]], "relaxed_in": "r²SCAN", "starting_structure": "a guess, made by putting other elements into a known structure and scaling its cell"}, "values": {"sites": {"Cr": {"Vzz_1e21_V_per_m2": -0.45, "asymmetry": 0.23, "isotope": "53Cr", "quadrupole_coupling_size_MHz": 1.62, "highest_NQR_line_MHz": 0.815}, "Rh": {"Vzz_1e21_V_per_m2": 11.1, "asymmetry": 0.59}, "B": {"Vzz_1e21_V_per_m2": -0.49, "asymmetry": 0.07, "Vzz_axis": "along b (towards a neighbouring B)", "isotope": "11B", "quadrupole_coupling_size_MHz": 0.478, "highest_NQR_line_MHz": 0.239}}}, "ground_state": {"method": "r²SCAN", "program": "dft", "energy_above_hull_meV_per_atom": 111, "magnetic_order": "antiferromagnetic"}, "notes_on_the_results": {"notes": ["By Löwdin's projections, B's p orbital along the axis of Vzz holds 0.91 electrons, and the two across it 0.89 each on average. These counts move charge from anions to cations, so they compare only between sites with like neighbours, and to about 0.03 electron. In our tests an imbalance of under 0.2 electron followed the gradient poorly.", "At Cr and Rh, a coarser mesh of k-points may change the gradient by up to a quarter, or by 0.04 × 10²¹ V/m² where it is small."]}, "run_times": {"this_property": ["r²SCAN single point with electric field gradients, 2 runs (5 atoms, spin-polarised): 34 s (3,600 k-points) and 69 s (7,776 k-points) on 16 vCPUs (AMD EPYC).", "r²SCAN single point (5 atoms, 1,728 k-points, spin-polarised): 78 s on 4 vCPUs (AMD EPYC).", "Together these used 33 vCPU-minutes."]}}